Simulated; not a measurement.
{"formula": "Cs2Th(AsO4)2", "space_group": "I4_1/amd", "property": "phonon spectrum", "method": {"name": "harmonic phonons by finite displacements in r²SCAN", "program": "Our DFT code for the forces and phonopy 4.13 for the interpolation, with our own scripts for the force constants and sums", "known_error": "In our tests of r²SCAN, 11 of 136 crystals with a measured structure had an imaginary mode, and in 7 crystals whose lowest mode was at 20i to 73i cm⁻¹, VASP's lay within 9 cm⁻¹ of it."}, "notes": ["The force constants are from frozen waves at 4 distinct wavevectors, on a superlattice that is at least 14 Å across.", "The LO–TO splitting is from Born charges and ε∞ found by perturbation theory in our DFT code with r²SCAN.", "The zone's boundary is listed only where a wave doubles the cell.", "The dispersion's lines are in the reciprocal axes of the conventional cell, and run from Γ up to the wave that doubles the primitive cell. A point with * is interpolated, which is least sure for the lowest branches, and can make a real mode imaginary. At ζ = 0 the longitudinal modes have their shift for that direction.", "A negative frequency is an imaginary one.", "Wavevectors q are in the reciprocal axes of the conventional cell.", "The vibrations are calculated without spin–orbit coupling, which can shift them with such heavy atoms.", "The remaining notes are on the crystal's structure and ground state.", "The gap in r²SCAN is typically 20 to 30% too narrow, by our tests."], "caution": "Some of these results are doubtful; see the notes after them.", "structure": {"origin_choice": 2, "cell": {"a": 7.367, "c": 18.557}, "sites": [["Cs", "8c", 0, 0, 0], ["Th", "4b", 0, 0.25, 0.375], ["As", "8e", 0, 0.25, 0.1995], ["O", "16h", 0, 0.0663, 0.605], ["O", "16h", 0, 0.0729, 0.2573]], "relaxed_in": "r²SCAN", "starting_structure": "a measured one from the Crystallography Open Database"}, "values": {"has_imaginary_modes": true, "most_imaginary_frequency_cm-1": -19, "most_imaginary_at": "q = (1/2, 0, 1/2)", "highest_frequency_cm-1": 916, "optical_frequencies_at_gamma_cm-1": [-18, -18, 18, 27, 30, 36, 49, 49, 49, 49, 71, 71, 84, 100, 100, 101, 101, 107, 107, 117, 119, 122, 122, 129, 138, 153, 153, 167, 173, 173, 176, 180, 180, 182, 186, 199, 199, 200, 200, 265, 273, 299, 315, 345, 345, 345, 352, 360, 377, 384, 384, 385, 385, 410, 410, 422, 435, 466, 468, 780, 780, 783, 783, 815, 818, 818, 819, 819, 826, 839, 841, 847, 855, 862, 915], "frequencies_at_zone_boundary_cm-1": {"q = (1/2, 0, 1/2)": [-19, 16, 17, 27, 38, 45, 45, 50, 52, 54, 63, 74, 74, 75, 77, 82, 83, 88, 93, 103, 104, 121, 122, 129, 129, 129, 141, 149, 154, 155, 159, 167, 170, 170, 176, 182, 182, 190, 200, 200, 212, 216, 267, 290, 290, 315, 339, 347, 352, 358, 372, 382, 383, 386, 386, 390, 402, 405, 434, 440, 464, 466, 781, 782, 796, 804, 818, 819, 821, 822, 831, 841, 842, 844, 847, 848, 886, 915], "q = (0, 0, 1)": [-18, -18, 23, 23, 33, 33, 33, 33, 34, 34, 56, 56, 76, 76, 86, 86, 88, 88, 90, 90, 92, 92, 108, 108, 129, 129, 147, 147, 157, 157, 163, 163, 179, 179, 182, 182, 200, 200, 201, 201, 209, 209, 268, 268, 308, 308, 346, 346, 346, 346, 375, 375, 381, 381, 384, 384, 413, 413, 442, 442, 477, 477, 781, 781, 782, 782, 817, 817, 820, 820, 837, 837, 843, 843, 851, 851, 901, 901], "q = (1/2, 1/2, 0)": [6, 6, 17, 17, 46, 46, 61, 61, 64, 64, 66, 66, 77, 77, 82, 82, 101, 101, 109, 109, 113, 113, 135, 135, 138, 138, 145, 145, 156, 156, 164, 164, 166, 166, 177, 177, 181, 181, 186, 186, 223, 223, 292, 292, 293, 293, 347, 347, 364, 364, 376, 376, 381, 381, 383, 383, 403, 403, 435, 435, 461, 461, 785, 785, 807, 807, 812, 812, 828, 828, 836, 836, 844, 844, 844, 844, 903, 903]}, "dispersion_cm-1": {"(ζ, 0, 0)": {"ζ = 0": [-18, -17, 0, 0, 0, 18, 27, 30, 36, 49, 49, 49, 49, 71, 75, 84, 100, 100, 101, 105, 107, 107, 117, 119, 122, 122, 129, 138, 153, 153, 167, 173, 174, 176, 180, 182, 186, 196, 199, 200, 200, 241, 265, 273, 299, 315, 345, 345, 352, 358, 360, 377, 384, 385, 385, 404, 410, 410, 422, 435, 466, 468, 780, 783, 783, 815, 818, 818, 819, 819, 826, 839, 841, 847, 855, 862, 865, 915], "ζ = 1/2*": [-19, 15, 17, 27, 40, 42, 46, 50, 55, 56, 63, 71, 74, 74, 78, 80, 83, 84, 94, 101, 108, 123, 124, 124, 126, 134, 145, 149, 150, 155, 163, 165, 167, 174, 176, 181, 182, 191, 200, 200, 213, 215, 267, 289, 290, 315, 339, 347, 350, 361, 372, 382, 383, 384, 385, 390, 405, 406, 433, 438, 464, 466, 781, 782, 796, 805, 814, 818, 819, 830, 831, 838, 842, 845, 846, 848, 885, 915], "ζ = 1": [-18, -18, 23, 23, 33, 33, 33, 33, 34, 34, 56, 56, 76, 76, 86, 86, 88, 88, 90, 90, 92, 92, 108, 108, 129, 129, 147, 147, 157, 157, 163, 163, 179, 179, 182, 182, 200, 200, 201, 201, 209, 209, 268, 268, 308, 308, 346, 346, 346, 346, 375, 375, 381, 381, 384, 384, 413, 413, 442, 442, 477, 477, 781, 781, 782, 782, 817, 817, 820, 820, 837, 837, 843, 843, 851, 851, 901, 901]}, "(ζ, ζ, 0)": {"ζ = 0": [-18, -17, 0, 0, 0, 18, 27, 30, 36, 49, 49, 49, 49, 71, 75, 84, 100, 100, 101, 105, 107, 107, 117, 119, 122, 122, 129, 138, 153, 153, 167, 173, 174, 176, 180, 182, 186, 196, 199, 200, 200, 241, 265, 273, 299, 315, 345, 345, 352, 358, 360, 377, 384, 385, 385, 404, 410, 410, 422, 435, 466, 468, 780, 783, 783, 815, 818, 818, 819, 819, 826, 839, 841, 847, 855, 862, 865, 915], "ζ = 1/4*": [-15, -11, 17, 29, 38, 41, 43, 51, 56, 59, 60, 68, 77, 78, 78, 79, 90, 91, 102, 104, 107, 119, 120, 123, 129, 131, 133, 146, 155, 156, 161, 170, 171, 173, 173, 178, 184, 191, 194, 196, 212, 231, 274, 279, 301, 309, 339, 351, 356, 359, 363, 374, 380, 386, 391, 401, 401, 405, 427, 435, 465, 465, 782, 784, 792, 808, 818, 819, 821, 827, 828, 840, 842, 846, 849, 850, 878, 916], "ζ = 1/2": [6, 6, 17, 17, 46, 46, 61, 61, 64, 64, 66, 66, 77, 77, 82, 82, 101, 101, 109, 109, 113, 113, 135, 135, 138, 138, 145, 145, 156, 156, 164, 164, 166, 166, 177, 177, 181, 181, 186, 186, 223, 223, 292, 292, 293, 293, 347, 347, 364, 364, 376, 376, 381, 381, 383, 383, 403, 403, 435, 435, 461, 461, 785, 785, 807, 807, 812, 812, 828, 828, 836, 836, 844, 844, 844, 844, 903, 903]}, "(0, 0, ζ)": {"ζ = 0": [-18, -18, 0, 0, 0, 18, 30, 36, 40, 49, 49, 49, 49, 71, 71, 84, 100, 100, 101, 101, 107, 108, 117, 119, 122, 122, 129, 138, 153, 153, 173, 173, 176, 180, 180, 182, 186, 199, 199, 200, 200, 228, 265, 273, 299, 315, 345, 345, 345, 352, 361, 377, 384, 384, 385, 385, 410, 410, 435, 466, 468, 476, 780, 780, 783, 783, 818, 818, 819, 819, 826, 839, 841, 846, 855, 862, 880, 915], "ζ = 1/2*": [-18, -18, 16, 16, 19, 28, 31, 35, 45, 45, 50, 53, 53, 72, 72, 86, 93, 93, 97, 97, 102, 107, 108, 116, 126, 126, 137, 146, 150, 150, 171, 175, 175, 179, 182, 182, 192, 200, 200, 200, 200, 223, 266, 271, 302, 313, 345, 345, 345, 349, 365, 379, 382, 382, 384, 384, 411, 411, 434, 456, 471, 480, 780, 780, 783, 783, 818, 818, 819, 819, 830, 840, 841, 846, 853, 856, 888, 911], "ζ = 1": [-18, -18, 23, 23, 33, 33, 33, 33, 34, 34, 56, 56, 76, 76, 86, 86, 88, 88, 90, 90, 92, 92, 108, 108, 129, 129, 147, 147, 157, 157, 163, 163, 179, 179, 182, 182, 200, 200, 201, 201, 209, 209, 268, 268, 308, 308, 346, 346, 346, 346, 375, 375, 381, 381, 384, 384, 413, 413, 442, 442, 477, 477, 781, 781, 782, 782, 817, 817, 820, 820, 837, 837, 843, 843, 851, 851, 901, 901]}}, "density_of_states": {"bin_width_cm-1": 50, "percent_of_modes": [8, 14, 12, 15, 3, 3, 4, 10, 5, 3, 0, 0, 0, 0, 0, 4, 13, 2, 1], "percent_imaginary": 1.9}, "mean_frequency_cm-1": null, "zero_point_energy_meV_per_atom": null, "vibrational_entropy_J_per_K_mol_atoms": null, "isochoric_heat_capacity_J_per_K_mol_atoms": null}, "ground_state": {"method": "r²SCAN", "program": "our DFT code", "energy_above_hull_meV_per_atom": 0, "magnetic_order": "none"}, "notes_on_the_results": {"notes": ["There are imaginary modes at 3 of the 4 wavevectors that were calculated. The lowest calculated mode is 19i cm⁻¹ at q = (1/2, 0, 1/2). It has 100% of its kinetic energy on Cs, and moves the atoms mostly along c. Cs moves furthest. So the crystal would probably distort at 0 K, unless zero-point motion prevents it. Heat can make such a structure stable, which harmonic phonons can't show.", "The optical frequencies at Γ are without the shift of the longitudinal modes, which takes none above the highest.", "The sums over the modes don't count as values, since they need every mode to be real. With every imaginary mode, which is 1.9% of all, taken as a real one of the same size, the sums over the zone give a mean frequency of 327 cm⁻¹, a zero-point energy of 60.8 meV per atom, and at 298 K an entropy of 28.7 and a heat capacity of 19.5 J/(K·mol of atoms). The lowest gap in the spectrum runs from 241 to 265 cm⁻¹."]}, "run_times": {"this_property": ["Our DFT code, r²SCAN single point (26 atoms, 4×4×4 k-mesh): 26 s on 4 vCPUs (AMD EPYC).", "Our DFT code, r²SCAN single point, 58 runs: from 14 s (26 atoms, 4×4×4 k-mesh) to 57 s (52 atoms, 32 k-points) on 16 vCPUs, summing to 37 min.", "Our DFT code, r²SCAN DFPT permittivity and Born charges with their ground state (26 atoms, 3×3×3 k-mesh, further k-points of its own for the field's response): 20 s on 16 vCPUs (Intel Xeon).", "phonopy, phonon spectrum and thermal properties from given force constants (26 atoms): 7 s on 4 vCPUs (AMD EPYC).", "phonopy, phonon density of states from given force constants (26 atoms): 4 s on 4 vCPUs (AMD EPYC).", "phonopy, phonon dispersion from given force constants (26 atoms): 2 s on 4 vCPUs (AMD EPYC).", "Together these used 9.9 vCPU-hours."]}}